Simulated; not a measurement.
{"formula": "AsSAt", "space_group": "P2_1/c", "property": "electric field gradients and quadrupole couplings", "method": {"name": "r²SCAN+rVV10", "program": "dft", "known_error": "In our tests on 74 crystals, 83 quadrupole couplings of various elements lay typically 10% from the measured ones, and within 25% four times in five, though small ones can be far off."}, "notes": ["The gradients are for atoms at rest. Vzz is the tensor's principal value of largest size. A coupling is the size of eQVzz/h, for the isotope's tabulated quadrupole moment Q (Stone, IAEA, INDC(NDS)-0833, 2021).", "Spin–orbit coupling is left out, which can move the gradients at and beside At. In our tests it moved some heavy elements' by next to nothing, and Bi's in Bi₂Se₃ by over half.", "We haven't compared a gradient at At with measurement, so the known error doesn't cover it.", "The remaining notes are on the crystal's structure and ground state.", "Nearly all the compounds of At from which the hull is built are copies of like elements' compounds, so a missing competing phase is likelier than usual.", "Spin–orbit coupling, left out unless a result names it, is strong in At. In our r²SCAN tests it raised four astatides' formation energies by 0.2 eV per At atom, lowered KAtF₄'s by as much, and narrowed the astatides' gaps by up to 0.9 eV.", "The gap in r²SCAN+rVV10 is typically 20 to 30% too narrow, by our tests.", "With spin–orbit coupling a gap in r²SCAN+rVV10 is usually too narrow, so it needn't be nearer the real one than the gap without."], "structure": {"cell": {"a": 8.776, "b": 4.282, "c": 13.582, "beta": 134.6}, "sites": [["As", "4e", -0.0035, 0.1535, 0.3514], ["S", "4e", 0.2056, 0.031, 0.3148], ["At", "4e", 0.3194, 0.4925, 0.5864]], "relaxed_in": "r²SCAN+rVV10", "starting_structure": "a guess, made by putting other elements into another crystal's structure, with its cell estimated from like compounds, by learned potentials and a fit to DFT's volumes"}, "values": {"sites": {"As": {"Vzz_1e21_V_per_m2": -14.5, "asymmetry": 0.07, "Vzz_axis": "at 48° to its shortest bond (to S)", "isotope": "75As", "quadrupole_coupling_size_MHz": 109, "highest_NQR_line_MHz": 54.5}, "S": {"Vzz_1e21_V_per_m2": -16.5, "asymmetry": 0.67, "isotope": "33S", "quadrupole_coupling_size_MHz": 27.7, "highest_NQR_line_MHz": 14.9}, "At": {"Vzz_1e21_V_per_m2": 170, "asymmetry": 0.14}}}, "ground_state": {"method": "r²SCAN+rVV10", "program": "dft", "energy_above_hull_meV_per_atom": 0, "magnetic_order": "none"}, "notes_on_the_results": {"notes": ["Among the atoms of As, Vzz lies along 2 different directions.", "By Löwdin's projections, As's p orbital along the axis of Vzz holds 1.08 electrons, and the two across it 0.86 each on average. These counts move charge from anions to cations, so they compare only between sites with like neighbours, and to about 0.03 electron. In our tests such counts followed large changes of a gradient, but not always those of about 10%."]}, "run_times": {"this_property": ["r²SCAN+rVV10 single point with electric field gradients (12 atoms, 108 k-points): 15 s on 16 vCPUs (Intel Xeon).", "r²SCAN+rVV10 single point (12 atoms, 108 k-points): 20 s on 16 vCPUs (Intel Xeon).", "Together these used 9.3 vCPU-minutes."]}}